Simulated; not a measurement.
{"formula": "MgTa5C6", "space_group": "C2/m", "property": "Bader charges", "method": {"name": "r²SCAN, with Bader's analysis of the density", "program": "our DFT code", "known_error": "In our tests on over 100 crystals, our DFT code's and VASP's mean charges of an element differed by 0.01 e in the median, and by about 0.3 e at most, in perchlorates, where our DFT code's match a calculation with all the electrons."}, "notes": ["A Bader charge is not an oxidation state: in a salt it's usually smaller, and in an alloy it also counts how the atoms share the space.", "Our own script averages the atoms' charges, and gives any maximum of the density on a bond between two like atoms of a non-metal or metalloid to those atoms.", "Electrons between the atoms, as in an electride, count as an atom's unless the density has a maximum there.", "The values leave out spin–orbit coupling."], "values": {"mean_charges_e": {"Mg": 1.71, "Ta": 2.06, "C": -2.0}, "mean_basin_volumes_Å3": {"Mg": 4.5, "Ta": 10.7, "C": 12.5}}, "structure": {"cell": {"a": 5.462, "b": 9.455, "c": 5.463, "beta": 109.48}, "sites": [["Mg", "2a", 0, 0, 0], ["Ta", "2d", 0, 0.5, 0.5], ["Ta", "4g", 0, 0.3336, 0], ["Ta", "4h", 0, 0.1622, 0.5], ["C", "4i", 0.2526, 0, 0.7498], ["C", "8j", 0.2466, 0.3317, 0.7457]], "relaxed_in": "r²SCAN", "starting_structure": "a calculated one from the Alexandria database"}, "ground_state": {"method": "r²SCAN", "program": "our DFT code", "energy_above_hull_meV_per_atom": 0, "magnetic_order": "none"}, "run_times": {"this_property": ["Our DFT code, r²SCAN single point with Bader charges (12 atoms, 9×9×9 k-mesh): 13 s on 16 vCPUs (AMD EPYC)."]}}